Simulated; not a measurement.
{"material": "Al₀.₁₈₇₅Ga₀.₈₁₂₅N/GaN on ZnO(0001)", "family": "junctions of wurtzite nitrides and oxides", "design": {"substrate": "ZnO", "face": "0001", "first": "Al0.1875Ga0.8125N", "second": "GaN"}, "junction": "Al₀.₁₈₇₅Ga₀.₈₁₂₅N/GaN on ZnO(0001)", "substrate": "ZnO", "face": "0001", "method": "VASP. Each layer is strained to the substrate's lattice and relaxed in r²SCAN+rVV10. Its band edges are HSE06's, plus the shift that spin–orbit coupling gives the valence edge in r²SCAN. A superlattice of the two, relaxed in r²SCAN, lines them up. An alloy's conduction edge is the centre of its lowest unfolded valley.", "check_against_measurements": {"summary": "Against ten measured wurtzite junctions, all with GaN or ZnO as one side, changes in the barrier for holes were worse than predicting none. That comes from ScAlN on GaN, which missed a second-hand value (Jin et al., 2020, as quoted by Lonergan et al., 2026) by 0.79 eV. Our DFT code gives the same barrier within 0.01, and the cause is unchecked. Scandium was left out of these rules after that was seen. The other nine missed by 0.07 on average, where their measured barriers average only 0.11 and none is over 0.25, so they miss the bar too. Of four barriers for electrons, two came out at about half the measured value, and one at over twice it. Larger barriers are unchecked, and the gaps weren't scored.", "properties": {"barrier for electrons": {"bar": "missed, with only four measured junctions against the six needed, which were 0.18 eV off on barriers that average 0.33", "least_change_taken_as_resolved": "0.35 eV"}, "barrier for holes": {"bar": "missed, with an error in a change of 0.25 eV, or 0.09 without one junction with scandium, where predicting no change has 0.17 and the bar is half of that", "least_change_taken_as_resolved": "0.35 eV"}}, "failed": {"barrier for holes, counting one junction with scandium, which was then left out of the family": "an error in a change of 0.25 eV, against a bar of 0.09 and 0.17 for predicting no change"}}, "limits": "The atoms are at rest and the interfaces abrupt. Each layer is taken as coherent and uniform, whether or not it could be grown so. This method's gaps are mostly too small, by up to about 0.3 eV in cubic III–V compounds, 0.5 in cubic II–VI ones and 0.9 in ZnO, so it can close a narrow gap that is really open. On this polar face the layers' polarisation gives them fields. The barriers are the steps at the interfaces, without those. An alloy's small cell can split its top valence bands without any strain, which lifts its valence edge. The small cell also mixes the valleys, so the conduction edge can lie 0.3 eV above the cell's lowest level, and is then uncertain by about 0.1. The line-up is the mean over two cuts of the alloy's cell, of which the first is shown.", "definition": "A barrier is the step in energy that a carrier meets in passing from the first layer into the second, as the mean of the superlattice's two interfaces. For electrons it is the second layer's conduction edge less the first's, and for holes the first layer's valence edge less the second's.", "barriers_eV": {"HSE06": {"electrons": -0.212, "holes": -0.096}, "HSE06 with spin–orbit coupling": {"electrons": -0.212, "holes": -0.095}}, "alignment_as_calculated": "of type I, with both carriers in the second layer, though its smaller barrier is near enough to zero for the method's error to change the type", "fields_along_0001_in_the_superlattices_layers_MV_per_cm": [0.7, -0.6], "first_layer": {"material": "Al0.1875Ga0.8125N", "cell": "one special quasirandom structure of 32 atoms", "unstrained_a_by_Vegards_law_A": 3.167, "mean_strain_in_plane_percent": 1.93, "strain_along_growth_axis_percent": -0.86, "mean_tensile_stress_in_plane_GPa": 8.4, "mean_bond_lengths_A": {"Al–N": 1.915, "Ga–N": 1.965}, "band_gap_eV": {"HSE06": 3.343, "HSE06 with spin–orbit coupling": 3.342}, "HSE06_valleys_above_conduction_edge_eV": {"Γ": [0.0], "U": [2.08, 2.09, 2.08], "M": [2.71, 2.73, 2.71], "K": [3.08]}, "r2SCAN_splitting_of_top_two_valence_bands_by_strain_and_the_cells_low_symmetry_eV": 0.119, "structure_before_relaxing": {"cell_A": [[6.456, 0.0, 0.0], [-3.228, 5.591, 0.0], [0.0, 0.0, 10.167]], "symbols": ["Al", "N", "Ga", "N", "Ga", "N", "Ga", "N", "Ga", "N", "Ga", "N", "Ga", "N", "Ga", "N", "Al", "N", "Ga", "N", "Ga", "N", "Ga", "N", "Ga", "N", "Al", "N", "Ga", "N", "Ga", "N"], "positions_A": [[0.0, 1.864, 1.271], [0.0, 1.864, 3.177], [1.614, 0.932, 3.813], [1.614, 0.932, 0.635], [0.0, 1.864, 6.354], [0.0, 1.864, 8.261], [1.614, 0.932, 8.896], [1.614, 0.932, 5.719], [-1.614, 4.659, 1.271], [-1.614, 4.659, 3.177], [0.0, 3.727, 3.813], [0.0, 3.727, 0.635], [-1.614, 4.659, 6.354], [-1.614, 4.659, 8.261], [0.0, 3.727, 8.896], [0.0, 3.727, 5.719], [3.228, 1.864, 1.271], [3.228, 1.864, 3.177], [4.842, 0.932, 3.813], [4.842, 0.932, 0.635], [3.228, 1.864, 6.354], [3.228, 1.864, 8.261], [4.842, 0.932, 8.896], [4.842, 0.932, 5.719], [1.614, 4.659, 1.271], [1.614, 4.659, 3.177], [3.228, 3.727, 3.813], [3.228, 3.727, 0.635], [1.614, 4.659, 6.354], [1.614, 4.659, 8.261], [3.228, 3.727, 8.896], [3.228, 3.727, 5.719]]}, "structure_after_relaxing": {"cell_A": [[6.456, 0.0, 0.0], [-3.228, 5.591, 0.0], [0.0, 0.0, 10.195]], "symbols": ["Al", "N", "Ga", "N", "Ga", "N", "Ga", "N", "Ga", "N", "Ga", "N", "Ga", "N", "Ga", "N", "Al", "N", "Ga", "N", "Ga", "N", "Ga", "N", "Ga", "N", "Al", "N", "Ga", "N", "Ga", "N"], "positions_A": [[-0.0, 1.862, 1.255], [0.0, 1.864, 3.148], [1.614, 0.938, 3.784], [1.617, 0.972, 0.698], [0.0, 1.861, 6.356], [0.0, 1.861, 8.311], [1.616, 0.934, 8.924], [1.614, 0.934, 5.741], [-1.616, 4.657, 1.266], [-1.649, 4.639, 3.221], [-0.0, 3.722, 3.796], [-0.0, 3.689, 0.677], [-1.62, 4.658, 6.344], [-1.616, 4.662, 8.307], [-0.0, 3.727, 8.913], [-0.0, 3.725, 5.751], [3.228, 1.865, 1.267], [3.228, 1.907, 3.168], [4.842, 0.938, 3.784], [4.839, 0.972, 0.698], [3.228, 1.868, 6.345], [3.228, 1.863, 8.301], [4.84, 0.934, 8.924], [4.842, 0.934, 5.741], [1.616, 4.657, 1.266], [1.649, 4.639, 3.221], [3.228, 3.722, 3.793], [3.228, 3.685, 0.672], [1.62, 4.658, 6.344], [1.616, 4.662, 8.307], [3.228, 3.725, 8.916], [3.228, 3.724, 5.695]]}}, "second_layer": {"material": "GaN", "cell": "four atoms", "unstrained_a_by_Vegards_law_A": 3.182, "mean_strain_in_plane_percent": 1.45, "strain_along_growth_axis_percent": -0.68, "mean_tensile_stress_in_plane_GPa": 6.2, "mean_bond_lengths_A": {"Ga–N": 1.961}, "band_gap_eV": {"HSE06": 3.035, "HSE06 with spin–orbit coupling": 3.036}, "HSE06_valleys_above_conduction_edge_eV": {"Γ": [0.0], "U": [2.31, 2.31, 2.31], "M": [3.06, 3.06, 3.06], "K": [3.4]}, "r2SCAN_splitting_of_top_two_valence_bands_eV": 0.08, "structure_before_relaxing": {"cell_A": [[3.228, 0.0, 0.0], [-1.614, 2.796, 0.0], [0.0, 0.0, 5.137]], "symbols": ["Ga", "N", "Ga", "N"], "positions_A": [[0.0, 1.864, 1.284], [0.0, 1.864, 3.21], [1.614, 0.932, 3.852], [1.614, 0.932, 0.642]]}, "structure_after_relaxing": {"cell_A": [[3.228, 0.0, 0.0], [-1.614, 2.796, 0.0], [0.0, 0.0, 5.146]], "symbols": ["Ga", "N", "Ga", "N"], "positions_A": [[0.0, 1.864, 1.273], [0.0, 1.864, 3.229], [1.614, 0.932, 3.846], [1.614, 0.932, 0.657]]}}, "superlattice_before_relaxing": {"cell_A": [[6.456, 0.0, 0.0], [-3.228, 5.591, 0.0], [0.0, 0.0, 30.73]], "symbols": ["Al", "N", "Ga", "N", "Ga", "N", "Ga", "N", "Ga", "N", "Ga", "N", "Ga", "N", "Ga", "N", "Al", "N", "Ga", "N", "Ga", "N", "Ga", "N", "Ga", "N", "Al", "N", "Ga", "N", "Ga", "N", "Al", "N", "Ga", "N", "Ga", "N", "Ga", "N", "Al", "N", "Ga", "N", "Ga", "N", "Al", "N", "Ga", "N", "Ga", "N", "Ga", "N", "Ga", "N", "Ga", "N", "Ga", "N", "Ga", "N", "Ga", "N", "Ga", "N", "Ga", "N", "Ga", "N", "Ga", "N", "Ga", "N", "Ga", "N", "Ga", "N", "Ga", "N", "Ga", "N", "Ga", "N", "Ga", "N", "Ga", "N", "Ga", "N", "Ga", "N", "Ga", "N", "Ga", "N"], "positions_A": [[-0.0, 1.862, 1.255], [-0.0, 1.864, 3.148], [1.614, 0.938, 3.784], [1.617, 0.972, 0.698], [-0.0, 1.861, 6.356], [0.0, 1.861, 8.311], [1.616, 0.934, 8.924], [1.614, 0.934, 5.741], [-1.616, 4.657, 1.266], [-1.649, 4.639, 3.221], [-0.0, 3.722, 3.796], [-0.0, 3.689, 0.677], [-1.62, 4.658, 6.344], [-1.616, 4.662, 8.307], [-0.0, 3.727, 8.913], [-0.0, 3.725, 5.751], [3.228, 1.865, 1.267], [3.228, 1.907, 3.168], [4.842, 0.938, 3.784], [4.839, 0.972, 0.698], [3.228, 1.868, 6.345], [3.228, 1.863, 8.301], [4.84, 0.934, 8.924], [4.842, 0.934, 5.741], [1.616, 4.657, 1.266], [1.649, 4.639, 3.221], [3.228, 3.722, 3.793], [3.228, 3.685, 0.672], [1.62, 4.658, 6.344], [1.616, 4.662, 8.307], [3.228, 3.725, 8.916], [3.228, 3.724, 5.695], [-0.0, 1.862, 11.45], [-0.0, 1.864, 13.344], [1.614, 0.938, 13.979], [1.617, 0.972, 10.893], [-1.616, 4.657, 11.461], [-1.649, 4.639, 13.417], [-0.0, 3.722, 13.991], [-0.0, 3.689, 10.872], [3.228, 1.865, 11.462], [3.228, 1.907, 13.364], [4.842, 0.938, 13.979], [4.839, 0.972, 10.893], [1.616, 4.657, 11.461], [1.649, 4.639, 13.417], [3.228, 3.722, 13.989], [3.228, 3.685, 10.868], [-0.0, 1.864, 16.566], [0.0, 1.864, 18.523], [1.614, 0.932, 19.139], [1.614, 0.932, 15.95], [-0.0, 1.864, 21.712], [0.0, 1.864, 23.668], [1.614, 0.932, 24.285], [1.614, 0.932, 21.095], [-0.0, 1.864, 26.858], [0.0, 1.864, 28.814], [1.614, 0.932, 29.43], [1.614, 0.932, 26.241], [-1.614, 4.659, 16.566], [-1.614, 4.659, 18.523], [-0.0, 3.727, 19.139], [-0.0, 3.727, 15.95], [-1.614, 4.659, 21.712], [-1.614, 4.659, 23.668], [-0.0, 3.727, 24.285], [-0.0, 3.727, 21.095], [-1.614, 4.659, 26.858], [-1.614, 4.659, 28.814], [-0.0, 3.727, 29.43], [-0.0, 3.727, 26.241], [3.228, 1.864, 16.566], [3.228, 1.864, 18.523], [4.842, 0.932, 19.139], [4.842, 0.932, 15.95], [3.228, 1.864, 21.712], [3.228, 1.864, 23.668], [4.842, 0.932, 24.285], [4.842, 0.932, 21.095], [3.228, 1.864, 26.858], [3.228, 1.864, 28.814], [4.842, 0.932, 29.43], [4.842, 0.932, 26.241], [1.614, 4.659, 16.566], [1.614, 4.659, 18.523], [3.228, 3.727, 19.139], [3.228, 3.727, 15.95], [1.614, 4.659, 21.712], [1.614, 4.659, 23.668], [3.228, 3.727, 24.285], [3.228, 3.727, 21.095], [1.614, 4.659, 26.858], [1.614, 4.659, 28.814], [3.228, 3.727, 29.43], [3.228, 3.727, 26.241]]}, "superlattice_after_relaxing": {"cell_A": [[6.456, 0.0, 0.0], [-3.228, 5.591, 0.0], [0.0, 0.0, 30.73]], "symbols": ["Al", "N", "Ga", "N", "Ga", "N", "Ga", "N", "Ga", "N", "Ga", "N", "Ga", "N", "Ga", "N", "Al", "N", "Ga", "N", "Ga", "N", "Ga", "N", "Ga", "N", "Al", "N", "Ga", "N", "Ga", "N", "Al", "N", "Ga", "N", "Ga", "N", "Ga", "N", "Al", "N", "Ga", "N", "Ga", "N", "Al", "N", "Ga", "N", "Ga", "N", "Ga", "N", "Ga", "N", "Ga", "N", "Ga", "N", "Ga", "N", "Ga", "N", "Ga", "N", "Ga", "N", "Ga", "N", "Ga", "N", "Ga", "N", "Ga", "N", "Ga", "N", "Ga", "N", "Ga", "N", "Ga", "N", "Ga", "N", "Ga", "N", "Ga", "N", "Ga", "N", "Ga", "N", "Ga", "N"], "positions_A": [[0.0, 1.861, 1.245], [0.0, 1.863, 3.138], [1.614, 0.938, 3.778], [1.616, 0.972, 0.684], [-0.0, 1.861, 6.35], [-0.0, 1.861, 8.307], [1.616, 0.935, 8.927], [1.614, 0.934, 5.735], [-1.617, 4.658, 1.257], [-1.65, 4.638, 3.213], [0.0, 3.721, 3.786], [-0.0, 3.688, 0.665], [-1.62, 4.658, 6.34], [-1.616, 4.662, 8.305], [-0.0, 3.727, 8.914], [-0.0, 3.725, 5.743], [3.228, 1.865, 1.255], [3.228, 1.906, 3.158], [4.842, 0.938, 3.778], [4.84, 0.972, 0.684], [3.228, 1.868, 6.342], [3.228, 1.863, 8.3], [4.84, 0.935, 8.927], [4.842, 0.934, 5.735], [1.617, 4.658, 1.257], [1.65, 4.639, 3.213], [3.228, 3.72, 3.788], [3.228, 3.684, 0.658], [1.62, 4.658, 6.34], [1.616, 4.662, 8.305], [3.228, 3.725, 8.916], [3.228, 3.724, 5.69], [0.0, 1.863, 11.458], [0.0, 1.865, 13.352], [1.614, 0.94, 13.995], [1.617, 0.973, 10.897], [-1.616, 4.658, 11.467], [-1.65, 4.64, 13.425], [-0.0, 3.722, 14.005], [-0.0, 3.689, 10.875], [3.228, 1.865, 11.469], [3.228, 1.908, 13.372], [4.842, 0.94, 13.995], [4.839, 0.973, 10.897], [1.616, 4.658, 11.467], [1.65, 4.64, 13.425], [3.228, 3.722, 13.999], [3.228, 3.685, 10.872], [0.0, 1.863, 16.571], [0.0, 1.863, 18.527], [1.615, 0.931, 19.136], [1.614, 0.935, 15.952], [0.0, 1.864, 21.708], [-0.0, 1.864, 23.669], [1.613, 0.931, 24.284], [1.615, 0.931, 21.096], [-0.0, 1.862, 26.863], [0.0, 1.861, 28.823], [1.615, 0.935, 29.445], [1.613, 0.931, 26.246], [-1.622, 4.656, 16.554], [-1.617, 4.658, 18.517], [0.0, 3.729, 19.133], [0.0, 3.725, 15.958], [-1.613, 4.659, 21.711], [-1.614, 4.658, 23.672], [-0.0, 3.727, 24.287], [0.0, 3.728, 21.094], [-1.614, 4.66, 26.866], [-1.614, 4.662, 28.828], [0.0, 3.726, 29.438], [-0.0, 3.727, 26.25], [3.228, 1.871, 16.561], [3.228, 1.866, 18.522], [4.841, 0.931, 19.136], [4.842, 0.935, 15.952], [3.228, 1.863, 21.711], [3.228, 1.864, 23.672], [4.843, 0.931, 24.284], [4.841, 0.931, 21.096], [3.228, 1.862, 26.86], [3.228, 1.861, 28.818], [4.841, 0.935, 29.445], [4.843, 0.931, 26.246], [1.622, 4.656, 16.554], [1.617, 4.658, 18.517], [3.228, 3.728, 19.14], [3.228, 3.724, 15.902], [1.613, 4.659, 21.711], [1.614, 4.658, 23.672], [3.228, 3.727, 24.288], [3.228, 3.727, 21.099], [1.614, 4.66, 26.866], [1.614, 4.662, 28.828], [3.228, 3.724, 29.435], [3.228, 3.728, 26.25]]}, "run_times": ["r²SCAN+rVV10 relaxation of a strained layer in VASP, 2 runs (4 to 32 atoms): 114 to 1,373 s each on 16 vCPUs (AMD EPYC).", "r²SCAN and HSE06 levels of a strained layer in VASP, 2 runs (4 to 32 atoms): 253 to 4,816 s each on 16 vCPUs (AMD EPYC, Intel Xeon).", "r²SCAN levels of a strained layer, without and with spin–orbit coupling, in VASP, 2 runs (4 to 32 atoms): 70 to 1,017 s each on 16 vCPUs (AMD EPYC).", "r²SCAN relaxation of the superlattice in VASP, 2 runs (96 atoms): 1,327 to 1,339 s each on 60 vCPUs (AMD EPYC, Intel Xeon)."]}